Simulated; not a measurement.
{"material": "amorphous Sc₂O₃", "defect": "O vacancy", "method": "These results are calculated by density functional theory, in the hybrid HSE06 unless a key names another functional. The film is modelled by 6 periodic cells, with no surface, which were chosen from 11 for a low energy and a wide gap. First the learned potential PET-MAD-S 1.6 quenched them from the melt at about 300 K/ps, with springs to keep hot anions from pairing. r²SCAN then aged each by keeping whichever of over 100 local disturbances lowered it, and r²SCAN+rVV10 relaxed it to zero stress. Plain r²SCAN then relaxed its atoms once more. Each site is a random O atom of a cell. The film only relaxes about the defect, and isn't melted or annealed with it. The search can move the defect by a bond or more, and to another place at each charge. Our plane-wave PAW DFT code relaxed each charge at fixed volume and spin, first in r²SCAN (500 eV) from distorted starts and from the neighbouring charges' structures, and then in HSE06 (450 eV) from the best of those, at Γ. Spin–orbit coupling and zero-point motion are left out. Charged cells have Kumagai and Oba's correction, and vertical levels that of Gake et al., both in our own code, with the film's dielectric constants from perturbation theory in r²SCAN, at Γ in one to three of its cells. A carrier that is trapped away from the defect gets a point charge of its own, even in a neutral cell. With a distant carrier the correction is rough, and can be off by more than the error stated below.", "known_error": "In our tests, mostly on vacancies, H and main-group guests in oxides and nitrides, a site's thermodynamic level in HSE06 moved by 0.05 eV in VASP at the same structures (root mean square), by 0.2 in a cell four times as large, and by 0.2 with 60% more starts, which moved a mean of six sites by 0.1. Most hardly moved, and a few by 1 eV or more. Those starts moved HSE06's vertical levels by 0.4 eV, and formation energies in both HSE06 and r²SCAN by 0.2, apart from two sites in Si₃N₄. Where we compared them, HSE06's gaps of such cells lay from about 1.5 eV under measured ones (SiO₂ and AlN) to about 1 over (Nb₂O₅), so whether a level near an edge is in a real film's gap isn't settled.", "check_against_measurements": "In HSE06, eleven vertical levels in amorphous oxides were 0.9 eV from measured absorption, photoemission and detrapping energies (root mean square), which misses our bar of 0.6, though an absorption also has the attraction that these leave out. The error in a change was 1.2 eV, against 2.1 for predicting none. HSE06's thermodynamic levels in two silicate glasses failed against redox potentials in melts: under 80% of pairs were in order, and changes were worse than predicting none. A melt compensates each charge and these cells don't, and the errors follow the defect's charge, by about 1 eV for each unit.", "definitions": "A level is the Fermi level at which two relaxed charges are equal in energy, whatever barrier lies between them. A vertical level keeps the atoms of its first charge, and has no attraction between electron and hole. Each method's edges are its own highest filled and lowest empty levels of the same cell with nothing added. They can be tail states, and they and the film's own traps can lie on the miscoordinated atoms that a fast quench leaves. U is the level at which a charge gains an electron less that at which it loses one. It is given only at sites where every carrier is on or beside the defect, so its mean needn't be the difference of the mean levels. A carrier counts as spread if under about half of it lies in a sphere of 15 atoms' volume. So small a cell can't hold a shallow, hydrogen-like state. A state with no unpaired electron is spin-restricted. Each method has its own state of each charge, which is the lowest that it found, except that one with a spread carrier has to be 0.7 eV lower to count, and one with a carrier trapped elsewhere 0.5 eV. Charges that weren't tried can be lower, as the film itself can trap further carriers. A bond is any contact within 0.45 Å of the covalent radii's sum that no third atom bridges at over 80°. But two cations, or two anions, that have two N or O neighbours in common count as bonded only if they share a filled orbital near the gap. Formation energies have the Fermi level at the method's own valence edge, and exchange atoms with O₂ molecules. They leave out what the glass itself gained, where undoing the defect shows a gain. That as first relaxed is of the vacancy where it was made, with no search. An atom's spin or share is that in its Voronoi cell. Where a state lists contacts between the film's cations, two that have an N or O neighbour in common appear only if they share a filled orbital near the gap. A real bond can be missing from that list.", "charges_tried": ["+2", "+1", "0", "−1", "−2"], "site": "6 of 6", "place_angstrom": [0.68, 5.55, 8.78], "bonds_of_the_O_that_was_there_in_r2scan": "Sc at 2.03, Sc at 2.09, Sc at 2.19, Sc at 2.23 Å", "the_host_cells_atoms_by_number_of_bonds_in_r2scan": {"O": {"3": 11, "4": 47, "5": 5}, "Sc": {"5": 11, "6": 26, "7": 5}}, "structure_before_relaxing_made_from_the_r2scan_host": {"lattice_angstrom": [[10.749, 0.004, 0.119], [0.006, 10.828, -0.389], [0.119, -0.389, 11.073]], "positions_angstrom": {"O1": [7.87, 3.09, 1.65], "O2": [8.05, 6.37, 4.39], "O3": [10.41, 5.9, 5.78], "O4": [9.61, 8.1, 2.52], "O5": [0.47, 0.42, 10.65], "O6": [5.82, 0.09, 9.94], "O7": [10.68, 8.54, 6.09], "O8": [8.49, 8.98, 4.66], "O9": [9.65, 0.44, 4.93], "O10": [7.33, 9.63, 2.13], "O11": [8.49, 6.71, 7.61], "O12": [3.04, 10.02, 10.82], "O13": [5.06, 10.69, 5.31], "O14": [1.41, 7.15, 3.74], "O15": [2.46, 1.36, 5.03], "O16": [10.0, 0.78, 2.23], "O17": [8.26, 1.19, 7.16], "O18": [8.86, 2.32, 9.85], "O19": [8.72, 3.81, 4.57], "O20": [0.76, 10.02, 3.03], "O21": [8.19, 4.95, 10.36], "O22": [0.47, 8.38, 8.57], "O23": [3.87, 9.91, 2.3], "O24": [2.87, 8.77, 5.28], "O25": [8.31, 9.67, 8.05], "O26": [4.74, 6.94, 1.35], "O27": [3.66, 5.22, 3.93], "O28": [5.63, 8.47, 4.0], "O29": [10.45, 9.1, -0.01], "O30": [10.24, 5.45, 3.1], "O31": [7.9, 7.93, 10.43], "O32": [3.59, 4.81, 8.78], "O33": [10.65, 6.36, 0.24], "O34": [5.71, 0.81, 1.76], "O35": [0.77, 2.86, 8.81], "O36": [5.37, 4.53, 0.22], "O37": [4.52, 6.53, 6.08], "O38": [5.31, 8.5, 7.76], "O39": [2.96, -0.4, 8.24], "O40": [6.33, 2.83, 9.13], "O41": [6.06, 6.21, 9.04], "O42": [3.1, 2.01, 10.81], "O43": [4.62, 3.0, 5.43], "O44": [2.4, 5.02, 1.35], "O45": [8.42, 0.02, 10.83], "O46": [0.11, 0.12, 7.93], "O47": [1.96, 4.44, 5.77], "O48": [3.23, 2.32, 8.07], "O49": [1.15, 3.18, 3.33], "O50": [1.83, 8.14, 1.21], "O51": [6.68, 4.62, 6.57], "O52": [9.13, 4.09, 7.77], "O53": [2.13, 7.05, 7.15], "O54": [10.56, 2.51, 5.88], "O55": [5.52, 8.52, 10.67], "O56": [10.68, 3.56, 0.59], "O57": [6.91, 1.3, 4.12], "O58": [7.58, 6.55, 1.63], "O59": [3.23, 7.63, 9.7], "O60": [6.18, 4.54, 3.26], "O61": [4.07, 2.88, 2.43], "O62": [1.91, 1.2, 2.07], "Sc63": [10.06, 7.41, 4.41], "Sc64": [0.09, 4.18, 4.66], "Sc65": [9.51, 1.89, 0.65], "Sc66": [7.46, 0.83, 9.07], "Sc67": [2.32, 8.95, 3.33], "Sc68": [8.28, 4.92, 2.87], "Sc69": [6.18, 2.53, 2.78], "Sc70": [9.14, 7.6, 0.65], "Sc71": [4.33, 9.62, 9.21], "Sc72": [4.37, 3.19, 9.66], "Sc73": [5.67, 10.42, 3.31], "Sc74": [9.24, 10.09, 2.96], "Sc75": [8.39, 1.95, 5.29], "Sc76": [3.9, 1.34, 6.37], "Sc77": [4.17, 6.64, 8.16], "Sc78": [3.02, 3.25, 4.24], "Sc79": [0.97, 10.42, 0.84], "Sc80": [5.35, 4.88, 5.12], "Sc81": [6.25, 6.8, 0.02], "Sc82": [10.0, 2.2, 7.77], "Sc83": [7.33, 7.86, 3.26], "Sc84": [7.17, 3.7, -0.13], "Sc85": [10.22, 4.27, 10.02], "Sc86": [0.98, 6.3, 1.9], "Sc87": [4.82, 8.74, 5.77], "Sc88": [7.22, 7.95, 8.52], "Sc89": [1.62, 9.13, 6.96], "Sc90": [6.76, 10.26, 0.19], "Sc91": [7.28, 4.61, 8.44], "Sc92": [1.68, 3.15, 1.28], "Sc93": [10.01, 9.87, 9.41], "Sc94": [1.87, 1.11, 9.23], "Sc95": [1.27, 7.26, 10.09], "Sc96": [8.44, 5.31, 6.04], "Sc97": [4.36, 5.07, 1.99], "Sc98": [3.74, 8.54, 0.66], "Sc99": [0.73, 1.2, 3.98], "Sc100": [2.01, 4.13, 7.79], "Sc101": [3.73, 1.02, 1.32], "Sc102": [9.27, 10.05, 6.22], "Sc103": [10.61, 6.81, 7.54], "Sc104": [2.6, 6.42, 5.29]}}, "gap_in_hse06_ev": 5.51, "gap_in_r2scan_ev": 4.24, "levels": [{"charges": "+2/+1", "above_valence_edge_in_hse06_ev": 4.11, "below_conduction_edge_in_hse06_ev": 1.4, "above_valence_edge_in_r2scan_ev": 3.32}, {"charges": "+1/0", "above_valence_edge_in_hse06_ev": 4.46, "below_conduction_edge_in_hse06_ev": 1.05, "above_valence_edge_in_r2scan_ev": 3.69}, {"charges": "0/−1", "above_valence_edge_in_hse06_ev": 5.12, "below_conduction_edge_in_hse06_ev": 0.38, "above_valence_edge_in_r2scan_ev": 4.23}, {"charges": "−1/−2", "above_valence_edge_in_hse06_ev": 5.3, "below_conduction_edge_in_hse06_ev": 0.21, "above_valence_edge_in_r2scan_ev": 4.45}], "vertical_levels": [{"from_charge": "+2", "to_charge": "+1", "above_valence_edge_in_hse06_ev": 5.13, "below_conduction_edge_in_hse06_ev": 0.38}, {"from_charge": "+1", "to_charge": "+2", "above_valence_edge_in_hse06_ev": 2.96, "below_conduction_edge_in_hse06_ev": 2.55}, {"from_charge": "+1", "to_charge": "0", "above_valence_edge_in_hse06_ev": 5.28, "below_conduction_edge_in_hse06_ev": 0.22}, {"from_charge": "0", "to_charge": "+1", "above_valence_edge_in_hse06_ev": 3.55, "below_conduction_edge_in_hse06_ev": 1.96}, {"from_charge": "−1", "to_charge": "0", "above_valence_edge_in_hse06_ev": 4.23, "below_conduction_edge_in_hse06_ev": 1.27}, {"from_charge": "−2", "to_charge": "−1", "above_valence_edge_in_hse06_ev": 4.55, "below_conduction_edge_in_hse06_ev": 0.95}], "u_by_charge_in_hse06_ev": {"+1": 0.35, "0": 0.66, "−1": 0.17}, "neutral_formation_energy_as_first_relaxed_in_hse06_ev": 6.34, "neutral_formation_energy_as_first_relaxed_in_r2scan_ev": 6.48, "states_in_hse06": [{"charge": "+2", "unpaired_electrons": 0, "lowest_of_the_charges_tried_at_fermi_levels": "below 4.11 eV", "formation_energy_in_hse06_ev": -2.68, "formation_energy_in_r2scan_ev": -0.92, "correction_included_in_hse06_ev": 0.17, "O_atoms_that_moved_over_1.2_angstrom_and_may_have_moved_the_defect": 1, "unpaired_electrons_tried_in_either_method": [0], "starts": {"HSE06": 1, "r²SCAN": 11}, "largest_force_ev_per_angstrom": 0.035, "relaxed_positions_of_atoms_that_moved_over_0.15_angstrom": {"O16": [9.98, 0.65, 2.1], "O21": [8.37, 4.98, 10.34], "O22": [0.72, 8.42, 8.36], "O24": [2.73, 8.62, 5.43], "O29": [10.51, 9.01, -0.2], "O33": [10.77, 6.33, 0.13], "O37": [4.22, 6.45, 6.27], "O41": [6.19, 6.19, 9.15], "O46": [0.07, 0.14, 7.78], "O51": [6.61, 4.81, 6.64], "O53": [0.81, 5.69, 8.56], "Sc77": [4.43, 6.55, 8.32], "Sc89": [1.44, 9.55, 6.85], "Sc94": [1.99, 1.21, 9.34], "Sc103": [10.43, 6.94, 7.48], "Sc104": [2.54, 6.33, 5.15]}}, {"charge": "+1", "unpaired_electrons": 1, "carriers": "on or beside the defect", "lowest_of_the_charges_tried_at_fermi_levels": "above 4.11 eV and below 4.46 eV", "formation_energy_in_hse06_ev": 1.43, "formation_energy_in_r2scan_ev": 2.4, "correction_included_in_hse06_ev": 0.01, "O_atoms_that_moved_over_1.2_angstrom_and_may_have_moved_the_defect": 1, "atoms_with_most_spin": [{"atom": "Sc104", "spin": 0.29, "from_where_the_vacancy_was_made_angstrom": 4.1, "bonds": "O at 2.05, O at 2.06, O at 2.06, O at 2.10, O at 2.31 Å"}, {"atom": "Sc103", "spin": 0.15, "from_where_the_vacancy_was_made_angstrom": 2.2, "bonds": "O at 1.99, O at 2.05, O at 2.05, O at 2.05, O at 2.21 Å"}], "unpaired_electrons_tried_in_either_method": [1], "starts": {"HSE06": 1, "r²SCAN": 22}, "largest_force_ev_per_angstrom": 0.044, "relaxed_positions_of_atoms_that_moved_over_0.15_angstrom": {"O22": [0.64, 8.4, 8.44], "O24": [2.77, 8.68, 5.38], "O37": [4.35, 6.51, 6.19], "O53": [0.73, 5.63, 8.69], "Sc77": [4.36, 6.58, 8.26], "Sc89": [1.48, 9.44, 6.9]}}, {"charge": "0", "unpaired_electrons": 0, "carriers": "on or beside the defect", "lowest_of_the_charges_tried_at_fermi_levels": "above 4.46 eV and below 5.12 eV", "formation_energy_in_hse06_ev": 5.89, "formation_energy_in_r2scan_ev": 6.09, "O_atoms_that_moved_over_1.2_angstrom_and_may_have_moved_the_defect": 1, "other_minima": [{"uncorrected_energy_over_this_in_hse06_ev": 0.33, "unpaired_electrons": 2}, {"uncorrected_energy_over_this_in_hse06_ev": 0.44, "unpaired_electrons": 0}], "unpaired_electrons_tried_in_either_method": [0, 2], "starts": {"HSE06": 3, "r²SCAN": 31}, "largest_force_ev_per_angstrom": 0.013, "relaxed_positions_of_atoms_that_moved_over_0.15_angstrom": {"O53": [0.67, 5.61, 8.76], "Sc89": [1.54, 9.31, 6.92]}}, {"charge": "−1", "unpaired_electrons": 1, "carriers": "on or beside the defect", "lowest_of_the_charges_tried_at_fermi_levels": "above 5.12 eV and below 5.30 eV", "formation_energy_in_hse06_ev": 11.02, "formation_energy_in_r2scan_ev": 10.32, "correction_included_in_hse06_ev": 0.14, "O_atoms_that_moved_over_1.2_angstrom_and_may_have_moved_the_defect": 1, "atoms_with_most_spin": [{"atom": "Sc89", "spin": 0.25, "from_where_the_vacancy_was_made_angstrom": 4.3, "bonds": "O at 2.08, O at 2.08, O at 2.10, O at 2.12, O at 2.48, Sc at 3.78 Å"}, {"atom": "Sc77", "spin": 0.18, "from_where_the_vacancy_was_made_angstrom": 3.8, "bonds": "O at 2.02, O at 2.06, O at 2.11, O at 2.15, O at 2.27, Sc at 3.78 Å"}, {"atom": "Sc71", "spin": 0.1, "from_where_the_vacancy_was_made_angstrom": 5.4, "bonds": "O at 2.06, O at 2.10, O at 2.11, O at 2.13, O at 2.25, O at 2.32 Å"}], "other_minima": [{"uncorrected_energy_over_this_in_hse06_ev": -0.2, "unpaired_electrons": 1, "carriers": "some trapped elsewhere in the film"}], "unpaired_electrons_tried_in_either_method": [1], "starts": {"HSE06": 2, "r²SCAN": 31}, "largest_force_ev_per_angstrom": 0.032, "relaxed_positions_of_atoms_that_moved_over_0.15_angstrom": {"O39": [3.0, -0.21, 8.19], "O53": [0.65, 5.63, 8.78], "Sc100": [2.03, 4.28, 7.78]}}, {"charge": "−2", "unpaired_electrons": 0, "carriers": "on or beside the defect", "lowest_of_the_charges_tried_at_fermi_levels": "above 5.30 eV", "formation_energy_in_hse06_ev": 16.32, "formation_energy_in_r2scan_ev": 14.77, "correction_included_in_hse06_ev": 0.44, "O_atoms_that_moved_over_1.2_angstrom_and_may_have_moved_the_defect": 1, "shortest_new_or_shortened_unbridged_contacts_between_the_films_cations": ["Sc77–Sc89 at 3.59 Å"], "other_minima": [{"uncorrected_energy_over_this_in_hse06_ev": -0.24, "unpaired_electrons": 0, "carriers": "some trapped elsewhere in the film"}], "unpaired_electrons_tried_in_either_method": [0], "starts": {"HSE06": 2, "r²SCAN": 30}, "largest_force_ev_per_angstrom": 0.036, "relaxed_positions_of_atoms_that_moved_over_0.15_angstrom": {"O22": [0.62, 8.41, 8.53], "O38": [5.57, 8.54, 7.76], "O39": [2.97, -0.14, 8.16], "O53": [0.64, 5.64, 8.79], "Sc71": [4.26, 9.54, 9.09], "Sc87": [4.76, 8.7, 5.9], "Sc89": [1.84, 9.16, 6.96], "Sc100": [2.03, 4.31, 7.77]}}]}